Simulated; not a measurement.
{"formula": "La2NCl", "space_group": "R-3m", "property": "electric field gradients and quadrupole couplings", "method": {"name": "r²SCAN", "program": "dft", "known_error": "In our tests on 74 crystals, 83 quadrupole couplings of various elements lay typically 10% from the measured ones, and within 25% four times in five, though small ones can be far off."}, "notes": ["The gradients are for atoms at rest. Vzz is the tensor's principal value of largest size. A coupling is the size of eQVzz/h, for the isotope's tabulated quadrupole moment Q (Stone, IAEA, INDC(NDS)-0833, 2021)."], "caution": "Some of these results are doubtful; see the notes after them.", "structure": {"cell": {"a": 3.772, "c": 21.442}, "sites": [["La", "6c", 0, 0, 0.2701], ["N", "3a", 0, 0, 0], ["Cl", "3b", 0, 0, 0.5]], "relaxed_in": "r²SCAN", "starting_structure": "a calculated one, made by putting other elements into a structure from the Materials Project or the Crystallography Open Database and relaxing it with the learned potential PET-OMat"}, "values": {"sites": {"La": {"Vzz_1e21_V_per_m2": 1.02, "asymmetry": 0.0, "isotope": "139La", "quadrupole_coupling_size_MHz": 5.08, "highest_NQR_line_MHz": 1.09}, "N": {"Vzz_1e21_V_per_m2": 0.26, "asymmetry": 0.0, "isotope": "14N", "quadrupole_coupling_size_MHz": 0.13, "highest_NQR_line_MHz": 0.098}, "Cl": {"Vzz_1e21_V_per_m2": 2.28, "asymmetry": 0.0, "Vzz_axis": "along c", "isotope": "35Cl", "quadrupole_coupling_size_MHz": 4.5, "highest_NQR_line_MHz": 2.25}}}, "ground_state": {"method": "r²SCAN", "program": "dft", "energy_above_hull_meV_per_atom": 0, "magnetic_order": "none"}, "notes_on_the_results": {"notes": ["By Löwdin's projections, Cl's p orbital along the axis of Vzz holds 1.76 electrons, and the two across it 1.82 each on average. These counts move charge from anions to cations, so they compare only between sites with like neighbours, and to about 0.03 electron. In our tests an imbalance of under 0.2 electron followed the gradient poorly.", "At La and N, a coarser mesh of k-points may change the gradient by up to a quarter, or by 0.04 × 10²¹ V/m² where it is small."]}, "run_times": {"this_property": ["r²SCAN single point with electric field gradients, 2 runs (4 atoms): 8 s (5,324 k-points) and 21 s (13,500 k-points) on 16 vCPUs (Intel Xeon).", "r²SCAN single point (4 atoms, 2,916 k-points): 26 s on 4 vCPUs (Intel Xeon).", "Together these used 9.5 vCPU-minutes."]}}